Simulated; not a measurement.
{"formula": "SnGeSi2", "space_group": "I-42d", "property": "infrared spectrum", "method": {"name": "r²SCAN, from the harmonic vibrations at Γ and the Born charges", "program": "dft", "known_error": "In our tests of r²SCAN on 200 measured infrared and Raman lines of 41 crystals, half of the frequencies were within 1.6% and nine in ten within 7%, soft ones worst, but no intensity was compared with a measurement."}, "notes": ["By symmetry, the optical modes are A1 + 3B1, seen in Raman spectra alone; 3B2 + 6E, seen in both Raman and infrared spectra; and 2A2, seen in neither.", "Only a few kinds of bond are examined in naming a mode's motion, so it may also stretch others.", "The lines are at their harmonic, transverse frequencies. Stability away from Γ wasn't calculated. Intensities are areas, averaged over directions and for a mole of the formula as it's written. A relative one has the largest as 100, and is null where symmetry forbids the line. Brackets give the direction of the field that is absorbed. Only the main shares of the kinetic energy are given.", "The values leave out spin–orbit coupling."], "structure": {"cell": {"a": 5.788, "c": 11.509}, "sites": [["Sn", "4a", 0, 0, 0], ["Ge", "4b", 0, 0, 0.5], ["Si", "8d", 0.2765, 0.25, 0.125]], "relaxed_in": "r²SCAN", "starting_structure": "a calculated one from the Alexandria database"}, "values": {"infrared_active_lines": 9, "strongest_line_cm-1": 386, "its_intensity_km_per_mol": 14.7, "total_intensity_km_per_mol": 46.1, "highest_polar_longitudinal_frequency_cm-1": 394, "lines": [{"frequency_cm-1": 85, "symmetry": "E (⊥ c)", "relative_intensity": 0, "raman_active": true, "kinetic_energy": "Sn 67%, Si 17%, Ge 16%"}, {"frequency_cm-1": 111, "symmetry": "B1", "relative_intensity": null, "raman_active": true, "kinetic_energy": "Sn 70%, Ge 19%"}, {"frequency_cm-1": 115, "symmetry": "B2 (∥ c)", "relative_intensity": 15, "raman_active": true, "kinetic_energy": "Ge 47%, Sn 39%"}, {"frequency_cm-1": 130, "symmetry": "E (⊥ c)", "relative_intensity": 16, "raman_active": true, "kinetic_energy": "Ge 54%, Sn 26%, Si 20%"}, {"frequency_cm-1": 183, "symmetry": "E (⊥ c)", "relative_intensity": 7, "raman_active": true, "kinetic_energy": "Ge 62%, Sn 35%"}, {"frequency_cm-1": 216, "symmetry": "B1", "relative_intensity": null, "raman_active": true, "kinetic_energy": "Ge 72%, Sn 25%"}, {"frequency_cm-1": 324, "symmetry": "A2", "relative_intensity": null, "raman_active": false, "kinetic_energy": "Si 100%"}, {"frequency_cm-1": 324, "symmetry": "A1", "relative_intensity": null, "raman_active": true, "kinetic_energy": "Si 100%"}, {"frequency_cm-1": 335, "symmetry": "E (⊥ c)", "relative_intensity": 37, "raman_active": true, "kinetic_energy": "Si 84%, Sn 15%"}, {"frequency_cm-1": 358, "symmetry": "B2 (∥ c)", "relative_intensity": 76, "raman_active": true, "kinetic_energy": "Si 87%"}, {"frequency_cm-1": 360, "symmetry": "E (⊥ c)", "relative_intensity": 38, "raman_active": true, "kinetic_energy": "Si 80%, Ge 16%", "motion": "stretches Ge–Si"}, {"frequency_cm-1": 374, "symmetry": "B1", "relative_intensity": null, "raman_active": true, "kinetic_energy": "Si 86%", "motion": "stretches Ge–Si"}, {"frequency_cm-1": 375, "symmetry": "A2", "relative_intensity": null, "raman_active": false, "kinetic_energy": "Si 100%", "motion": "stretches Ge–Si"}, {"frequency_cm-1": 386, "symmetry": "E (⊥ c)", "relative_intensity": 100, "raman_active": true, "kinetic_energy": "Si 74%, Ge 22%", "motion": "stretches Ge–Si"}, {"frequency_cm-1": 394, "symmetry": "B2 (∥ c)", "relative_intensity": 24, "raman_active": true, "kinetic_energy": "Si 76%, Ge 24%", "motion": "stretches Ge–Si"}]}, "ground_state": {"method": "r²SCAN", "program": "dft", "energy_above_hull_meV_per_atom": 99, "magnetic_order": "none"}, "notes_on_the_results": {"notes": ["The Born charges, as means over directions and each element's atoms, are 0.73 for Sn, 0.04 for Ge and −0.38 for Si.", "The remaining notes are on the crystal's structure and ground state.", "At its size, the gap in r²SCAN is typically 20 to 40% too narrow, by our tests, and can be under half the real one."]}, "run_times": {"this_property": ["r²SCAN DFPT Γ-point phonons, permittivity and Born charges with their ground state (8 atoms, 147 k-points, 10×10×10 k-mesh for the density and further k-points of its own for the field's response): 1.7 min on 16 vCPUs (AMD EPYC)."]}}